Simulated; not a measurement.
{"formula": "Ti8InSb2", "space_group": "C2/m", "property": "electric field gradients and quadrupole couplings", "method": {"name": "r²SCAN", "program": "dft", "known_error": "In our tests on 74 crystals, none a known magnet or with a U, 83 quadrupole couplings lay typically 10% from the measured ones, but small ones can be far off, and in four salts with nearly degenerate d orbitals Fe's Mössbauer splittings were mostly 1.6 to 3 times too large."}, "notes": ["The gradients are for atoms at rest. Vzz is the tensor's principal value of largest size. A coupling is the size of eQVzz/h, for the isotope's tabulated quadrupole moment Q (Stone, IAEA, INDC(NDS)-0833, 2021). A site's number counts its element's sites in the structure's order.", "Spin–orbit coupling is left out, which can move the gradients at and beside In and Sb. In our tests it moved some heavy elements' by next to nothing, and Bi's in Bi₂Se₃ by over half.", "The gradients are those of the magnetic state, whose order, uneven filling of the orbitals or slight distortion can give a site a gradient or an asymmetry that the structure's symmetry forbids. Where it makes a site's atoms differ, the largest is given. An NQR line leaves out the hyperfine field of that order, which would split it.", "The remaining notes are on the crystal's structure and ground state.", "r²SCAN can give a metal moments that are too large, or that the real one lacks, and can choose the wrong order."], "caution": "Some of these results are doubtful; see the notes after them.", "values": {"sites": {"Ti1": {"Vzz_1e21_V_per_m2": -3.03, "asymmetry": 0.85, "isotope": "49Ti", "quadrupole_coupling_size_MHz": 18.1, "highest_NQR_line_MHz": 3.58}, "Ti2": {"Vzz_1e21_V_per_m2": 1.81, "asymmetry": 0.4, "isotope": "49Ti", "quadrupole_coupling_size_MHz": 10.8, "highest_NQR_line_MHz": 2.28}, "Ti3": {"Vzz_1e21_V_per_m2": -5.1, "asymmetry": 0.45, "isotope": "49Ti", "quadrupole_coupling_size_MHz": 30.4, "highest_NQR_line_MHz": 6.39}, "Ti4": {"Vzz_1e21_V_per_m2": -1.7, "asymmetry": 0.44, "isotope": "49Ti", "quadrupole_coupling_size_MHz": 10.1, "highest_NQR_line_MHz": 2.13}, "In": {"Vzz_1e21_V_per_m2": -5.19, "asymmetry": 0.8, "isotope": "115In", "quadrupole_coupling_size_MHz": 96.8, "highest_NQR_line_MHz": 15.3}, "Sb": {"Vzz_1e21_V_per_m2": 4.11, "asymmetry": 0.33, "Vzz_axis": "towards a neighbouring Ti", "isotope": "121Sb", "quadrupole_coupling_size_MHz": 54.0, "highest_NQR_line_MHz": 15.9}}}, "structure": {"cell": {"a": 15.994, "b": 3.843, "c": 7.138, "beta": 110.97}, "sites": [["Ti", "4i", 0.0804, 0, 0.4523], ["Ti", "4i", 0.1762, 0, 0.9245], ["Ti", "4i", 0.3532, 0, 0.7825], ["Ti", "4i", 0.4572, 0, 0.2587], ["In", "2a", 0, 0, 0], ["Sb", "4i", 0.2924, 0, 0.3342]], "relaxed_in": "r²SCAN", "starting_structure": "a calculated one from the Alexandria database"}, "ground_state": {"method": "r²SCAN", "program": "dft", "energy_above_hull_meV_per_atom": 54, "magnetic_order": "antiferromagnetic"}, "notes_on_the_results": {"notes": ["By Löwdin's projections, Sb's p orbital along the axis of Vzz holds 1.29 electrons, and the two across it 1.31 each on average. These counts move charge from anions to cations, so they compare only between sites with like neighbours, and to about 0.03 electron. In our tests an imbalance of under 0.2 electron followed the gradient poorly.", "At Ti1, Ti2, Ti3, Ti4 and In, a coarser mesh of k-points may change the gradient by up to a quarter, or by 0.04 × 10²¹ V/m² where it is small.", "Where the asymmetry is near 1, Vzz's sign and axis say little.", "The remaining notes are on the crystal's structure and ground state.", "In its magnetic order, a distortion shifts atoms by up to 0.01 Å, which is averaged out in the structure that is given."]}, "run_times": {"this_property": ["r²SCAN single point with electric field gradients, 2 runs (22 atoms, spin-polarised): 2.2 min (240 k-points) and 16 min (576 k-points) on 16 vCPUs.", "r²SCAN single point (22 atoms, 240 k-points, spin-polarised): 8.3 min on 16 vCPUs (Intel Xeon).", "Together these used 7.1 vCPU-hours."]}}